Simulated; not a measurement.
{"formula": "MgGeO3", "space_group": "C2/c", "property": "vacancy", "of": {"defect": "Ge vacancy", "charge": 0}, "method": {"name": "r²SCAN supercell, relaxed in a fixed cell", "program": "dft", "known_error": "In 25 pure metals the vacancy's energy was 0.3 eV from the measured one on average and up to 1.1 eV off, and five vacancies other than O's in compounds with a gap were 0.2 to 1.1 eV too low; no alloy or metallic compound was checked, and of magnetic compounds only two oxides, whose O vacancies were 0.3 and 0.9 eV too high."}, "notes": ["Those differ slightly, which adds to the error of any difference between the runs, and can by itself fail a check.", "It is in a supercell of 80 atoms that repeats every 10.0 Å.", "In the compound the chemical potential of Ge is at most its element's, and wherever it is lower, the vacancy costs less by as much.", "Only the neutral defect was calculated, though in a crystal with a gap a charged one may cost less.", "The remaining notes are on the crystal's structure and ground state.", "The gap in r²SCAN is typically 20 to 30% too narrow, by our tests."], "values": {"formation_energy_with_its_atom_put_in_its_element_eV": 8.93, "the_same_with_no_atom_moved_eV": 12.01, "element_as": "Ge (space group Fd-3m)", "change_of_net_moment_muB": 2.0}, "structure": {"cell": {"a": 9.604, "b": 8.931, "c": 5.163, "beta": 100.84}, "sites": [["Mg", "4e", 0, 0.0926, 0.25], ["Mg", "4e", 0, 0.7305, 0.25], ["Ge", "8f", 0.1997, 0.4052, 0.29], ["O", "8f", 0.116, 0.0904, 0.6309], ["O", "8f", 0.1172, 0.2566, 0.1182], ["O", "8f", 0.1389, 0.4302, 0.5981]], "relaxed_in": "r²SCAN", "starting_structure": "a measured one from the Crystallography Open Database"}, "ground_state": {"method": "r²SCAN", "program": "dft", "energy_above_hull_meV_per_atom": 0, "magnetic_order": "none"}, "notes_on_the_results": {"notes": ["Relaxing moves the nearest atoms: 4 O by between 1.18 Å inwards and 0.26 Å outwards. That counts only the distance from the site, and the whole move is up to 1.83 Å. The distances that shorten by 0.4 Å or more, to under 3.6 Å, are 1 O–O from 2.98 to 1.27 Å, 1 Mg–O from 3.62 to 2.96 Å, 2 Mg–O from 4.66 to 3.13 Å, 1 Ge–O from 3.62 to 3.16 Å, 2 O–O from 2.85 to 2.29 Å, 1 Ge–O from 4.55 to 3.21 Å and 3 more, which may include new bonds.", "The crystal's gap in r²SCAN is 3.45 eV, and the vacancy leaves 1.0 electrons in it, about 0.4 eV above the valence band, and 2.0 empty states in it, about 1.9 eV above the valence band. Further filled levels lie up to about 0.2 eV above the valence band.", "A learned potential (PET-OMat) gave DFT its first guess. It also pushed the atoms around this vacancy to look for other minima, and the lowest that it reached in that way led DFT to a higher form. Six further starting structures for DFT had a new bond or two between the vacancy's anions. Those gave no clearly lower form. The lowest form with a new pair of O that had no moment was also relaxed with spin started on those atoms. That gave the lowest form. Such a search can miss a still lower form. Also relaxed: the same site from a pushed guess, 0.51 eV higher (its largest move is O's 2.28 Å, its shortest new contact is O–O at 1.34 Å and its highest filled level lies about 0.7 eV above the valence band); the same site from a starting structure with bonded anions, 0.91 eV higher (its largest move is O's 1.83 Å, its shortest new contact is O–O at 1.28 Å and its highest filled level lies about 0.8 eV above the valence band); the same site from a starting structure with bonded anions, 1.89 eV higher (its largest move is O's 1.36 Å, its shortest new contact is O–O at 1.38 Å and its highest filled level lies about 0.9 eV above the valence band); the same site from a starting structure with bonded anions, 2.26 eV higher; the same site from the undistorted crystal, 2.50 eV higher; the same site from a starting structure with bonded anions, 2.57 eV higher. Part of that comparison is only on the relaxation's coarser k-points."]}, "run_times": {"this_property": ["The learned potential PET-OMat, relaxations of a supercell with a vacancy (79 atoms, 1 defect position): 92 s on 16 vCPUs (AMD EPYC).", "r²SCAN relaxation in a fixed cell, 11 runs (79 atoms, 8 k-points): from 36 s (7 steps) to 3.8 min (24 steps) on 16 vCPUs, summing to 17 min.", "r²SCAN relaxation in a fixed cell (80 atoms, 8 k-points, 5 steps): 94 s on 4 vCPUs (Intel Xeon).", "r²SCAN single point, 16 runs (79 atoms): from 25 s (8 k-points) to 4.3 min (3×3×3 k-mesh, spin-polarised) on 16 vCPUs, summing to 15 min.", "r²SCAN single point, 6 runs: from 10 s (20 atoms, 108 k-points) to 4.8 min (79 atoms, 8 k-points, spin-polarised) on 4 vCPUs (Intel Xeon), summing to 14 min.", "r²SCAN single point (79 atoms, 8 k-points, spin-polarised): 3.3 min on 16 vCPUs (AMD EPYC).", "Together these used 11 vCPU-hours.", "Its runs, timed or not, include those on the perfect crystal, but not any shared ones behind its element's energy."]}}